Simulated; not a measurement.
{"formula": "HoN", "space_group": "Fm-3m", "property": "the gap in a hybrid made for molecules, with unscreened exchange at long range", "method": {"name": "a long-range corrected hybrid, starting from the crystal as relaxed in r²SCAN", "program": "dft", "settings": {"hybrid": "CAM-B3LYP"}, "run_in": "CAM-B3LYP", "as_run": ["The DFT code calculated the crystal as relaxed in r²SCAN, with no atom moved, in CAM-B3LYP, which has 19% exact exchange at short range and 65% at long range, with parameters fitted to molecules."], "in_general": "CAM-B3LYP (Yanai et al., 2004) and LC-ωPBE (Vydrov and Scuseria, 2006) lack a crystal's screening. Spin–orbit coupling and zero-point motion are left out. Allowing for those, in our tests CAM-B3LYP's gaps were 1 to 3 eV too wide in semiconductors and main-group oxides, and LC-ωPBE's 4 to 5, reaching 5 and 7 with partly filled d shells. CAM-B3LYP was within about 1 eV in alkali halides and alkaline-earth fluorides. The DFT code gives the levels and the moments. Our own scripts find the band edges, taking levels between the k-mesh's points from a like hybrid of shorter range.", "caveats": ["The 4f electrons of Ho are held in the core, so these bands lack their levels, some of which may really lie inside a gap.", "Our PAW files hold the 4f electrons of Ho in the core, as those of a trivalent ion, so its 4f moments and levels are left out unless a method treats that shell by name."]}, "notes": ["The DFT code calculated the crystal as relaxed in r²SCAN, with no atom moved, in CAM-B3LYP, which has 19% exact exchange at short range and 65% at long range, with parameters fitted to molecules.", "The 4f electrons of Ho are held in the core, so these bands lack their levels, some of which may really lie inside a gap."], "structure": {"cell": {"a": 4.85}, "sites": [["Ho", "4a", 0, 0, 0], ["N", "4b", 0.5, 0.5, 0.5]], "relaxed_in": "r²SCAN", "starting_structure": "a measured one from the Crystallography Open Database"}, "values": {"band_gap_by_CAM-B3LYP_in_eV": 3.61}, "notes_on_the_results": {"notes": ["Band gap (CAM-B3LYP): 3.61 eV, indirect, from Γ to X. The least direct gap is 4.13 eV, at X. r²SCAN's own gap is 0.41 eV, and its least direct gap is 0.81 eV."]}, "run_times": {"this_calculation": ["CAM-B3LYP single point (2 atoms, 8×8×8 k-mesh): 9 s on 16 vCPUs (Intel Xeon)."]}}